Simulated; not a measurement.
{"material": "amorphous Nb₄₃Si₃₅Ti₂₂ oxide", "family": "optical oxide films and glasses", "design": {"base": "Nb", "second": "Si", "second_percent": 35, "third": "Ti", "third_percent": 22, "fourth": null, "fourth_percent": 0}, "nominal_atomic_percent": {"Nb": 13.37, "O": 68.9, "Si": 10.89, "Ti": 6.84}, "method": "One cell of this glass, which learned potentials quenched from the melt and DFT then relaxed. One cell's values scatter about the glass's. Springs kept the hot anions from pairing. So fast a quench leaves more disorder than a real glass has, and the composition may really crystallise or unmix. VASP then calculated the cells in r²SCAN+rVV10 at one k-point, without spin. A cell counts as relaxed if no force is over 0.15 eV/Å. A learned potential proposes how the ions follow a strain or a field, and directions in which it slides are pinned. That can leave one cell's modulus a fifth too high. The moduli are Voigt's averages, an upper bound. Neighbours are counted within 1.32 times the cation's usual distance to its three nearest anions, and their means are over the cations. The mean bond length averages each kind of bond's median. The formation energy is from the elements' crystals and molecules, whose runs had their own cutoff and k-meshes, with no correction. The electrons' responses are plain r²SCAN's. The spectrum is of independent electrons on a finer mesh, with the empty bands raised by HSE06's shift. Tauc's line is fitted where α is 30,000 to 200,000 per cm, and no gap is given where it ends well below the cells' lowest transitions. The index is at 633 nm, from ε∞ in a finite field, with that spectrum's dispersion.", "check_against_measurements": {"summary": "Against measurements on dense films and bulk glasses of oxides and oxynitrides, this method's mean error, and its root-mean-square error in a change, were: density 1% low and 5% (45 cases); Young's modulus 18% low and 21% (29 cases); index 1% high and 3% (34 cases); dielectric constant κ 3% low and 37% (76 cases); Tauc gap 13% low and 23% (31 cases, and 1 with no value). Over amorphous materials of all sorts, they were 1% high and 2% for 50 bond lengths, and 1% high and 13% for 53 coordination numbers. No formation energy or thermal conductivity was compared.", "properties": {"density": {"bar": "met", "least_change_taken_as_resolved": "12%"}, "Young's modulus": {"bar": "missed, with an error in a change of 21% (23% among films), against a bar of 11% and 64% for predicting no change", "least_change_taken_as_resolved": "26%"}, "refractive index": {"bar": "missed, with an error in a change of 4.1% among films, against a bar of 3.5% and 19% for predicting no change", "least_change_taken_as_resolved": "7%"}, "dielectric constant κ": {"bar": "missed, with an error in a change of 37% (45% among films), against a bar of 15% and 90% for predicting no change", "least_change_taken_as_resolved": "57%"}, "Tauc gap": {"bar": "missed, with an error in a change of 23%, against a bar of 9% and 39% for predicting no change", "least_change_taken_as_resolved": "26%"}, "mean bond length": {"bar": "missed, with an error in a change of 2.7% among films, against a bar of 2% and 22% for predicting no change", "least_change_taken_as_resolved": "4%"}, "mean coordination number": {"bar": "missed, with an error in a change of 13% (15% among films), against a bar of 10% and 69% for predicting no change", "least_change_taken_as_resolved": "17%"}}}, "atoms_in_the_cell": {"Nb": 14, "O": 71, "Si": 11, "Ti": 7}, "density_g_per_cm3": 3.479, "youngs_modulus_gpa": 68.597, "mean_coordination": 4.906, "mean_bond_length_angstrom": 1.834, "formation_energy_ev_per_atom": -2.956, "bulk_modulus_gpa": 44.292, "shear_modulus_gpa": 27.618, "failures": [], "structure_from_the_learned_potential": {"cubic_cell_side_angstrom": 11.359, "positions_angstrom": {"Nb": [[7.236, 1.079, 4.63], [3.577, 1.913, 4.576], [4.042, 1.215, 9.898], [1.012, 0.226, 10.011], [6.521, 11.161, 0.778], [8.845, 10.814, 9.219], [4.602, 7.525, 4.192], [4.546, 8.251, 0.385], [8.04, 9.482, 3.779], [8.175, 7.664, 0.483], [3.206, 9.003, 8.531], [7.373, 6.356, 4.843], [2.615, 0.603, 7.33], [9.475, 5.038, 6.647]], "O": [[4.419, 1.011, 8.085], [8.421, 1.08, 8.421], [7.077, 1.675, 0.778], [4.531, 8.504, 9.833], [2.434, 4.204, 11.066], [9.13, 6.036, 0.489], [2.649, 2.181, 6.29], [11.359, 6.867, 3.886], [5.553, 6.27, 5.794], [9.749, 8.786, 0.344], [6.982, 3.224, 8.637], [3.513, 9.668, 0.686], [1.057, 9.169, 4.696], [7.441, 11.017, 2.805], [1.356, 8.79, 8.745], [0.283, 8.709, 2.131], [9.262, 3.233, 7.214], [3.745, 7.522, 7.485], [2.906, 1.646, 2.929], [9.88, 9.143, 4.087], [11.269, 5.565, 6.804], [2.73, 0.913, 0.126], [4.487, 7.939, 2.466], [10.312, 4.4, 2.151], [8.036, 10.831, 10.882], [5.35, 5.262, 8.893], [6.695, 7.59, 7.782], [2.541, 5.112, 6.71], [7.849, 7.855, 10.039], [3.184, 6.318, 4.444], [10.263, 4.43, 4.634], [0.594, 7.713, 10.986], [2.856, 10.812, 9.473], [0.225, 1.788, 10.656], [6.673, 8.313, 4.547], [3.967, 3.786, 4.744], [7.939, 10.866, 5.271], [6.3, 9.238, 0.636], [8.056, 8.417, 2.274], [1.484, 4.331, 4.406], [2.258, 1.843, 9.22], [3.334, 6.73, 0.303], [7.162, 1.935, 6.31], [7.251, 3.97, 2.094], [5.85, 5.974, 3.418], [8.709, 5.659, 8.188], [3.44, 10.157, 7.125], [5.408, 0.125, 10.637], [6.599, 4.195, 11.082], [2.334, 10.418, 2.884], [0.722, 10.322, 0.121], [10.61, 10.802, 9.534], [8.405, 5.971, 3.356], [1.576, 5.424, 1.914], [8.549, 9.478, 7.991], [4.752, 2.936, 10.042], [8.408, 2.263, 3.817], [4.193, 4.693, 1.583], [7.833, 4.541, 5.352], [6.317, 6.725, 0.746], [5.324, 1.194, 4.476], [0.919, 0.242, 7.943], [4.993, 0.125, 1.903], [9.015, 3.356, 0.192], [1.371, 6.286, 8.86], [2.582, 0.084, 5.228], [0.9, 3.811, 8.406], [8.755, 6.899, 6.017], [10.343, 7.611, 8.828], [3.702, 9.072, 4.766], [11.189, 4.549, 10.896]], "Si": [[5.918, 3.956, 9.602], [9.971, 4.619, 0.541], [2.414, 10.022, 4.428], [7.499, 3.19, 0.671], [0.483, 7.551, 9.369], [2.826, 5.275, 0.862], [7.941, 2.403, 7.65], [2.823, 4.882, 5.123], [11.33, 8.48, 3.697], [0.007, 8.925, 0.557], [1.231, 5.194, 7.674]], "Ti": [[5.88, 5.283, 1.754], [3.222, 0.046, 1.656], [8.856, 4.131, 3.619], [1.09, 3.38, 10.149], [8.515, 7.608, 8.356], [5.3, 6.592, 7.609], [0.37, 5.206, 3.29]]}}, "structure_relaxed_by_dft": {"cubic_cell_side_angstrom": 11.371, "positions_angstrom": {"Nb": [[7.233, 1.074, 4.625], [3.571, 1.92, 4.546], [4.076, 1.182, 9.924], [1.038, 0.217, 10.031], [6.563, 11.16, 0.823], [8.861, 10.848, 9.253], [4.604, 7.564, 4.192], [4.571, 8.242, 0.359], [8.04, 9.468, 3.823], [8.191, 7.68, 0.509], [3.172, 9.046, 8.54], [7.32, 6.281, 4.86], [2.6, 0.679, 7.332], [9.517, 5.078, 6.62]], "O": [[4.405, 0.962, 8.087], [8.437, 1.119, 8.474], [7.072, 1.675, 0.765], [4.525, 8.495, 9.83], [2.458, 4.203, 11.071], [9.131, 6.039, 0.479], [2.62, 2.232, 6.275], [0.021, 6.883, 3.9], [5.532, 6.253, 5.818], [9.763, 8.789, 0.337], [6.984, 3.277, 8.577], [3.537, 9.666, 0.685], [1.058, 9.215, 4.708], [7.451, 10.999, 2.8], [1.329, 8.799, 8.779], [0.264, 8.737, 2.153], [9.29, 3.274, 7.211], [3.765, 7.591, 7.462], [2.935, 1.658, 2.89], [9.88, 9.127, 4.127], [11.312, 5.589, 6.822], [2.756, 0.935, 0.116], [4.496, 7.954, 2.463], [10.325, 4.427, 2.15], [8.063, 10.829, 10.927], [5.337, 5.295, 8.918], [6.727, 7.582, 7.74], [2.573, 5.133, 6.732], [7.803, 7.867, 10.076], [3.184, 6.35, 4.46], [10.258, 4.461, 4.63], [0.609, 7.705, 11.035], [2.881, 10.782, 9.551], [0.264, 1.784, 10.683], [6.661, 8.295, 4.543], [3.958, 3.797, 4.734], [7.923, 10.851, 5.269], [6.316, 9.237, 0.645], [8.076, 8.413, 2.29], [1.47, 4.357, 4.44], [2.287, 1.823, 9.21], [3.366, 6.715, 0.307], [7.221, 1.916, 6.302], [7.238, 3.964, 2.077], [5.806, 5.971, 3.442], [8.71, 5.697, 8.153], [3.315, 10.19, 7.114], [5.441, 0.118, 10.667], [6.614, 4.194, 11.057], [2.34, 10.44, 2.876], [0.737, 10.321, 0.131], [10.621, 10.833, 9.578], [8.336, 5.929, 3.325], [1.593, 5.423, 1.917], [8.568, 9.487, 8.051], [4.777, 2.912, 9.999], [8.391, 2.255, 3.792], [4.203, 4.662, 1.587], [7.806, 4.497, 5.342], [6.299, 6.731, 0.758], [5.33, 1.217, 4.46], [0.921, 0.233, 7.981], [5.012, 0.105, 1.922], [9.024, 3.36, 0.194], [1.386, 6.292, 8.892], [2.593, 0.135, 5.201], [0.937, 3.807, 8.416], [8.8, 6.853, 5.902], [10.339, 7.592, 8.905], [3.716, 9.123, 4.766], [11.212, 4.55, 10.904]], "Si": [[5.925, 3.966, 9.579], [9.986, 4.626, 0.537], [2.422, 10.062, 4.43], [7.497, 3.193, 0.651], [0.48, 7.542, 9.417], [2.845, 5.268, 0.868], [7.977, 2.426, 7.647], [2.83, 4.907, 5.134], [11.343, 8.498, 3.722], [0.012, 8.931, 0.573], [1.259, 5.204, 7.695]], "Ti": [[5.877, 5.291, 1.773], [3.244, 0.023, 1.636], [8.848, 4.127, 3.613], [1.111, 3.38, 10.165], [8.504, 7.622, 8.426], [5.285, 6.62, 7.625], [0.379, 5.225, 3.291]]}}, "run_times": ["melt and quench on the learned potential PET-MAD-S 1.6 (with VASP's single points, to correct its pressure), 6 runs (96 to 103 atoms): 3,842 to 9,255 s each on 4 vCPUs (AMD EPYC, Intel Xeon).", "r²SCAN+rVV10 relaxation in VASP, 6 runs (96 to 103 atoms): 464 to 3,316 s each on 16 vCPUs (AMD EPYC, Intel Xeon).", "r²SCAN response to a field in VASP, 4 runs (96 to 103 atoms): 2,751 to 3,922 s each on 16 vCPUs (AMD EPYC, Intel Xeon).", "r²SCAN response to a field in VASP (again, by damped steps, as the Born charges had missed their sum rule), 2 runs (103 atoms): 3,639 to 8,833 s each on 16 vCPUs (AMD EPYC).", "r²SCAN+rVV10 force constants in VASP, 4 runs (96 to 103 atoms): 625 to 1,808 s each on 16 vCPUs (AMD EPYC).", "r²SCAN+rVV10 elastic constants in VASP, 6 runs (96 to 103 atoms): 1,041 to 2,631 s each on 16 vCPUs (AMD EPYC, Intel Xeon).", "HSE06 levels in VASP, 4 runs (96 to 103 atoms): 247 to 541 s each on 16 vCPUs (AMD EPYC).", "r²SCAN optical spectrum in VASP, 4 runs (96 to 103 atoms): 727 to 1,623 s each on 16 vCPUs (AMD EPYC)."]}